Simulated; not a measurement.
{"property": "energy of a planar fault", "host": "Zn", "host_structure": "hcp", "fault": "I2 stacking fault on (0 0 0 1)", "series": ["The I2 stacking fault on (0 0 0 1) in hcp crystals", "Planar faults in hcp Zn"], "definition": "The energy is the excess over the perfect crystal, for each unit of the fault's area.", "method": "r²SCAN, with plane waves and PAW, in a periodic cell of 10 atoms with no vacuum, and one fault in its 25 Å. The stacking defines the structure, so none was searched for. The atoms and the cell relaxed along the normal, keeping the threefold symmetry. The plane waves faded out smoothly about a cutoff of 360 eV, with Gaussian smearing of 0.2 eV, and energies are taken to zero width. The k-mesh was 43×43×5 (generalised), shifted off Γ. The DFT code's search for lower electronic states ran on each final structure, and included magnetic ones. PBEsol, RPBE and LDA repeated it as single points on r²SCAN's structures, at 300, 300 and 300 eV. The structures were scaled by 0.995 for PBEsol, 1.032 for RPBE and 0.981 for LDA, which brings the pure host to that functional's own volume. There is no spin–orbit coupling, and no vibration or temperature. Neighbours are listed out to 3.18 Å, or to 1.22 times the nearest one's distance if that is more.", "known_errors": "Against measured intrinsic faults in eight fcc metals, three of them from compilations, the median error was 7% (11 mJ/m²) in r²SCAN, 9% in PBEsol and 21% in RPBE. Other stackings weren't checked, nor any hcp metal but Co. Cells half as long again moved 14 faults' energies by 1.2 mJ/m² (0.5%) on average, and at most by 9 (2.5%). A metal's expansion is an estimate, corrected by its leftover stress and a guessed stiffness, and can differ by 0.05 Å from its relaxed structure's.", "fault_energy_mJ_per_m2": {"r2SCAN": 124, "PBEsol": 135, "RPBE": 88.5, "LDA": 138}, "agreement": "The methods agree on the sign. They span 49.5, or 41% of their mean size.", "at_the_fault_r2SCAN": {"energy_for_each_cell_of_the_plane_meV": 45.5, "area_of_that_cell_ang2": 5.87, "expansion_along_the_normal_ang": 0.15, "before_relaxing_mJ_per_m2": 135, "layers_by_cubic_or_hexagonal_stacking": "hhhhcchhhh", "nearest_inequivalent_atoms": [{"element": "Zn", "height_ang": -3.79, "stacking": "hexagonal", "neighbours_ang": "6 Zn at 2.604, 3 Zn at 2.881, 3 Zn at 2.923", "bader_charge_e": 0.0}, {"element": "Zn", "height_ang": -1.28, "stacking": "cubic", "neighbours_ang": "6 Zn at 2.604, 3 Zn at 2.923, 3 Zn at 2.975", "bader_charge_e": 0.0}]}, "perfect_crystal_r2SCAN": {"space_group": "P6_3/mmc (194)", "unstrained_cell_to_which_the_indices_refer": {"a_ang": 2.604, "b_ang": 2.604, "c_ang": 4.93, "alpha": 90.0, "beta": 90.0, "gamma": 120.0}, "bulk_modulus_at_fixed_shape_and_sites_GPa": 91, "atoms": [{"element": "Zn", "neighbours_ang": "6 Zn at 2.604, 6 Zn at 2.887", "bader_charge_e": 0.0}]}, "structure_r2SCAN": {"space_group": "R-3m (166)", "cell_ang": [[2.604, 0.0, 0.0], [1.302, 2.255, 0.0], [-1.302, -0.752, 24.802]], "atoms_ang": ["Zn 0.000 0.000 -0.076", "Zn 2.604 1.504 2.386", "Zn 0.000 0.000 4.843", "Zn 2.604 1.504 7.301", "Zn 0.000 0.000 9.808", "Zn 1.302 0.752 12.375", "Zn 2.604 1.504 14.882", "Zn 1.302 0.752 17.341", "Zn 2.604 1.504 19.798", "Zn 1.302 0.752 22.260"]}, "run_times": ["r²SCAN relaxation of the perfect crystal, in the DFT code (2 atoms): 13 s on 8 vCPUs (AMD EPYC).", "r²SCAN relaxation of a fault, with single points of it and of the perfect crystal, in the DFT code (10 atoms): 298 s on 16 vCPUs (AMD EPYC 9755).", "PBEsol search for the perfect crystal's volume, in the DFT code (2 atoms): 23 s on 8 vCPUs (Intel Xeon).", "PBEsol single points on r²SCAN's structures, in the DFT code (10 atoms): 63 s on 16 vCPUs (AMD EPYC 9755).", "RPBE search for the perfect crystal's volume, in the DFT code (2 atoms): 33 s on 8 vCPUs (Intel Xeon).", "RPBE single points on r²SCAN's structures, in the DFT code (10 atoms): 80 s on 16 vCPUs (AMD EPYC 9755).", "LDA search for the perfect crystal's volume, in the DFT code (2 atoms): 23 s on 8 vCPUs (Intel Xeon).", "LDA single points on r²SCAN's structures, in the DFT code (10 atoms): 54 s on 16 vCPUs (Intel Xeon 6975P-C)."]}